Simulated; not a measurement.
{"formula": "BaFeF5", "space_group": "P2_1/c", "property": "magnetic ordering temperature, exchange couplings and magnons", "method": {"name": "r²SCAN+U (U = 2.5 eV on Fe) fit to collinear orders' energies, with a classical Monte Carlo", "program": "The DFT code and UppASD 6.0.2", "known_error": "On oxides and fluorides with a U it was mostly too low, and came within a quarter of the measured ordering temperature for 7 of 9 in our first test but only 1 of 11 in a second, where it gave 0.1 to 2 times the measured one, and it was far too high for a ferromagnetic iodide."}, "notes": ["These values belong to the calculated collinear order, which may well not be the real one, and another order would have others.", "The couplings are from the energies of collinear orders, with the relaxed crystal held. 12 runs were made, in cells of up to 112 atoms. The k-meshes have 9 to 12 points.", "The model leaves out anisotropy, which can hold a collinear order against a small gain.", "The Curie–Weiss temperature is much rougher than an ordering temperature, and can have the wrong sign where couplings compete.", "A coupling's neighbours are the number of such pairs that an atom of its first site has, on average.", "With the same couplings, quantum spins S would have mean-field and Curie–Weiss temperatures (S + 1)/S times as large as these classical ones.", "With a U the couplings and magnons may still be too strong. Classical spins order too low, which can hide that in the temperature.", "An element's sites are numbered as they come in the structure.", "The remaining notes are on the crystal's structure and ground state.", "In our tests on five chlorides and bromides, the gap in r²SCAN with a U was up to 1.5 eV too narrow. We have tested no fluoride, whose gap may be several eV too narrow.", "r²SCAN+U can choose the wrong magnetic order, or give one to a crystal that really has none."], "values": {"curie_temperature_K": null, "mean_field_temperature_K": null, "curie_weiss_temperature_K": -120, "model_keeps_the_order": false, "magnon_bandwidth_meV": null, "mean_spins_with_what_they_induce_μB": {"Fe1": 5.0, "Fe2": 5.0}, "chief_couplings": [{"pair": "Fe1–Fe2", "distance_Å": 3.72, "neighbours": 1, "spins": "opposed", "J_meV": -15.4}, {"pair": "Fe1–Fe2", "distance_Å": 3.81, "neighbours": 1, "spins": "opposed", "J_meV": -15.2}, {"pair": "Fe1–Fe1", "distance_Å": 5.09, "neighbours": 2, "spins": "parallel", "J_meV": -0.39}, {"pair": "Fe1–Fe1", "distance_Å": 5.57, "neighbours": 1, "spins": "parallel", "J_meV": -0.5}, {"pair": "Fe2–Fe2", "distance_Å": 5.18, "neighbours": 1, "spins": "parallel", "J_meV": 0.6}]}, "measured": ["Measured on BaFeF5 (phase not stated): Curie-Weiss temperature -78 K (magnetic susceptibility)."], "structure": {"cell": {"a": 9.549, "b": 7.926, "c": 14.385, "beta": 128.03}, "sites": [["Ba", "4e", 0.1668, 0.2133, 0.3547], ["Ba", "4e", 0.2747, 0.7158, 0.5448], ["Fe", "4e", 0.2877, 0.2074, 0.6595], ["Fe", "4e", 0.3099, 0.6914, 0.3156], ["F", "4e", 0.0674, 0.2142, 0.6339], ["F", "4e", 0.1221, 0.7239, 0.1507], ["F", "4e", 0.155, 0.5558, 0.333], ["F", "4e", 0.2144, 0.6202, 0.8467], ["F", "4e", 0.2296, 0.0464, 0.5418], ["F", "4e", 0.2288, 0.1156, 0.0508], ["F", "4e", 0.3768, 0.0206, 0.7807], ["F", "4e", 0.3888, 0.1553, 0.2969], ["F", "4e", 0.4623, 0.6957, 0.7877], ["F", "4e", 0.4963, 0.6845, 0.4816]], "relaxed_in": "r²SCAN+U (U = 2.5 eV on Fe)", "starting_structure": "a measured one from the Crystallography Open Database"}, "ground_state": {"method": "r²SCAN+U", "program": "dft", "energy_above_hull_meV_per_atom": 0, "magnetic_order": "ferrimagnetic"}, "notes_on_the_results": {"notes": ["They are fitted to E = −Σ J e·e over pairs of unit vectors, so a positive J favours parallel spins. There are 7 couplings, out to 5.6 Å, which take in those of longer bonds. Of the couplings, 2 are too small to tell from none, and taken as none. The fit misses the energies by 0.12 meV per spin, where those energies span 31 meV per spin.", "All of one atom's couplings add up to: Fe1 +29.3, Fe2 +31.2 meV. In such a sum each counts as positive where it favours this order. In the model, parallel spins lie 31 meV per spin above this order, with the structure held.", "Cooled in UppASD, the model ends in another collinear order, 0.27 meV per spin below this order. That gain is 1.7% of the cooled state's energy. In that state the Fe1–Fe1 pairs at 5.57 Å that are parallel in this order have a mean cosine of −1.00.", "In a classical Monte Carlo (UppASD) the cooled state orders at 22 K, against 119 K in mean field. Since that state isn't the collinear order that was calculated, neither of its temperatures is given as a value.", "The remaining notes are on the crystal's structure and ground state.", "Its opposed Fe moments are equal, as in an antiferromagnet, and it counts as ferrimagnetic only because no symmetry relates their sites."]}, "run_times": {"this_property": ["r²SCAN+U single point, 12 runs (spin-polarised): from 18 s (56 atoms, 12 k-points) to 63 s (112 atoms, 9 k-points) on 16 vCPUs (AMD EPYC), summing to 7.8 min.", "UppASD, classical Heisenberg Monte Carlo temperature scan with the model's ground state (8 spins and 16 couplings per cell, supercells of some thousands of spins): 28 s on 16 vCPUs (Intel Xeon).", "Together these used 2.2 vCPU-hours."]}}